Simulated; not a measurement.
{"series": "Al(CH3)2ClF* + RuF4* → Ru(CH3)F4* + Al(CH3)ClF*, on the clean faces of conductors", "what_changes": "the face", "about": "These values are gathered from the members' own records, and the series may have further members that aren't given here. A pair of members is compared in the methods that have both. The methods disagree on it if two put it in opposite orders, each by more than any stated margin, and it's otherwise too close to tell if one is within that margin. Signs are counted likewise. A percentage is null where the mean size is within the margin. Agreement between methods doesn't show that they're right.", "quantities": [{"quantity": "the reaction's energy, in eV", "methods_and_checks": ["Plane-wave PAW DFT. rev-vdW-DF2 made the structures and vibrations, from starts that learned potentials proposed, and r²SCAN+rVV10, optB88-vdW and RPBE are single points on those structures. optB88-vdW is close kin to rev-vdW-DF2, so their agreement shows little, and RPBE has no dispersion, so it binds large fragments too weakly. A star marks what is adsorbed. Each fragment is alone in its cell on a clean face, where a film that grows is crowded and rough. Energies are electronic, with no zero-point energy unless they say so. Against 9 binding energies of H, O and small molecules on Ru, Rh and Ir, derived from measurements, the mean absolute error was 0.33 eV (29% of the mean size) in rev-vdW-DF2, 0.49 (43%) in r²SCAN+rVV10, 0.33 (29%) in optB88-vdW and 0.29 (25%) in RPBE. In rev-vdW-DF2, all of them were too strong. RPBE's error is mostly that of NH₃ and two alkanes, which it binds too weakly or not at all. In rev-vdW-DF2, 7 differences between them of over 0.2 eV (0.61 on average) were 25% off, and 100% had the right sign. So rev-vdW-DF2 missed our pass mark (0.2 eV and 25%, with differences under 50% off and 85% right in sign). Trends between faces are barely tested. No measured case had a halogen, a precursor or a large ligand, or was on Mo or a compound. In all 26 whole reactions that were checked against tabulated enthalpies (of metal halides, carbonyls and RuO₄), all four methods put the way from the gaseous precursor to the film too far uphill, by a mean 1.6 to 1.9 eV a molecule (47% to 57% of the mean size). Their spread doesn't show this error, and how it's shared among the steps is unknown."], "members": [{"member": "RuAl(100)", "rev-vdW-DF2": 0.17, "r²SCAN+rVV10": 0.15, "optB88-vdW": 0.25, "RPBE": 0.31}, {"member": "RuAl(110)", "note": "RuF4* has a moment, but r²SCAN+rVV10 would make the whole slab a magnet. So that method ran without spin, and its energy includes rev-vdW-DF2's change with spin, of -0.00 eV.", "rev-vdW-DF2": -0.13, "r²SCAN+rVV10": -0.17, "optB88-vdW": -0.26, "RPBE": -0.4}], "agreement": {"margin": 0.05, "all methods but RPBE": {"on_each_member's_sign": {"agree": 2, "disagree": 0}, "on_each_pair's_order": {"agree": 1, "disagree": 0}}, "all methods": {"on_each_member's_sign": {"agree": 2, "disagree": 0}, "on_each_pair's_order": {"agree": 1, "disagree": 0}}, "r²SCAN+rVV10 against rev-vdW-DF2": {"on_each_member's_sign": {"agree": 2, "disagree": 0}, "on_each_pair's_order": {"agree": 1, "disagree": 0}, "mean_difference": -0.03, "mean_absolute_difference_as_percent_of_the_mean_size": 20.0, "mean_absolute_difference_in_changes_between_members_as_percent_of_their_mean_size": 6.7}, "optB88-vdW against rev-vdW-DF2": {"on_each_member's_sign": {"agree": 2, "disagree": 0}, "on_each_pair's_order": {"agree": 1, "disagree": 0}, "mean_difference": -0.025, "mean_absolute_difference_as_percent_of_the_mean_size": 70.0, "mean_absolute_difference_in_changes_between_members_as_percent_of_their_mean_size": 70.0}, "RPBE against rev-vdW-DF2": {"on_each_member's_sign": {"agree": 2, "disagree": 0}, "on_each_pair's_order": {"agree": 1, "disagree": 0}, "mean_difference": -0.065, "mean_absolute_difference_as_percent_of_the_mean_size": 136.7, "mean_absolute_difference_in_changes_between_members_as_percent_of_their_mean_size": 136.7}}}, {"quantity": "the barrier, as the rise from the reactants to the highest of them, the top and the products, in eV", "methods_and_checks": ["Plane-wave PAW DFT. rev-vdW-DF2 made the structures and vibrations, from starts that learned potentials proposed, and r²SCAN+rVV10, optB88-vdW and RPBE are single points on those structures. optB88-vdW is close kin to rev-vdW-DF2, so their agreement shows little, and RPBE has no dispersion, so it binds large fragments too weakly. A star marks what is adsorbed. Each fragment is alone in its cell on a clean face, where a film that grows is crowded and rough. Energies are electronic, with no zero-point energy unless they say so. Against 15 barriers of small molecules on Ru, Rh, Ir and NiAl, derived from measurements (three are those of functionals that match molecular beams, one of them RPBE), the mean absolute error was 0.41 eV (46% of the mean size) in rev-vdW-DF2, 0.50 (55%) in r²SCAN+rVV10, 0.35 (39%) in optB88-vdW and 0.16 (18%) in RPBE. On average rev-vdW-DF2 put the 7 from the gas 0.56 eV (77%) too low, the 5 splittings on the surface 0.29 eV (31%) too low and the 3 recombinations 0.28 eV (22%) too high. In rev-vdW-DF2, 29 differences between them of over 0.2 eV (0.87 on average) were 58% off, and 86% had the right sign. So rev-vdW-DF2 missed our pass mark (0.2 eV and 25%, with differences under 50% off and 85% right in sign). RPBE met it. Trends between faces are barely tested. No measured case had a halogen, a precursor or a large ligand, or was on Mo or a silicide. In all 26 whole reactions that were checked against tabulated enthalpies (of metal halides, carbonyls and RuO₄), all four methods put the way from the gaseous precursor to the film too far uphill, by a mean 1.6 to 1.9 eV a molecule (47% to 57% of the mean size). Their spread doesn't show this error, and how it's shared among the steps is unknown."], "members": [{"member": "RuAl(100)", "rev-vdW-DF2": 0.94, "r²SCAN+rVV10": 0.85, "optB88-vdW": 0.99, "RPBE": 1.39}, {"member": "RuAl(110)", "note": "On the lowest proposed path DFT couldn't converge this step's saddle, so the barrier is only an estimate, which may be too high or too low. Further bonds part past its top. RuF4* has a moment, but r²SCAN+rVV10 would make the whole slab a magnet. So that method ran without spin, and its energy includes rev-vdW-DF2's change with spin, of -0.00 eV.", "r²SCAN+rVV10": 1.07, "optB88-vdW": 1.09, "RPBE": 0.84}]}]}